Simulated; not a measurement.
{"formula": "Ti5CrFe4", "space_group": "P4/mmm", "property": "relaxed structure and formation energy", "method": {"name": "r²SCAN", "program": "dft", "known_error": "On magnetic metals in our tests, it missed measured formation enthalpies by 0.08 eV per atom and volumes by 2% on average. Its competing phases and elements may have used any of our builds. Put on one zero, their energies agreed within 0.13 meV per atom in nine of ten, but about one magnetic run in fifty ended in another state."}, "notes": ["A learned potential took the relaxation's first steps, and DFT finished it. No distortion of lower symmetry was looked for, except any that an order of spins or orbitals brings, so the crystal may be unstable against one.", "The hull is built from a list of measured and predicted phases of these elements, in the same method. Most of those were relaxed by a learned potential and then loosely by DFT, which in a few left the potential's cell as it was.", "In our tests the cohesive energies of 22 transition metals missed by 0.4 eV per atom on average, and a compound carries its elements' errors in proportion.", "The states at the Fermi level are averaged over about 0.1 eV.", "A label such as Ti1 counts that element's sites, in the structure's order.", "Our list of phases has no other structure of this formula, so none was compared.", "r²SCAN puts the magnetic metals Cr, Fe and Co too low in energy beside many of their compounds, so one that has been made can seem unstable, most of all where that element is among its competing phases. In our tests, the formation energies of CoSb, Co₂P, Zr₂Co, HfCo₂, FeGe, FeSi and Cr₃Si lay about 0.1 to 0.2 eV per atom above measured ones, but those of Pt's alloys with Cr or Fe (CrPt₃, FePt, FePt₃ and Fe₃Pt) lay about as far below.", "r²SCAN can give a metal moments that are too large, or that the real one lacks, and can choose the wrong order."], "caution": "Some of these results are doubtful; see the notes after them.", "values": {"formation_energy_eV_per_atom": -0.156, "energy_above_hull_meV_per_atom": 27, "cohesive_energy_eV_per_atom": 4.71, "band_gap_eV": 0.0, "states_at_fermi_level_per_eV_per_atom": 0.43, "unenhanced_sommerfeld_coefficient_mJ_per_K2_per_mol_of_atoms": 1.02, "density_g_per_cm3": 6.56, "volume_Å3_per_atom": 13.03, "magnetic_order": "ferromagnetic", "kind_of_order_is_decided_in_this_method": false, "net_moment_μB_per_formula_unit": 1.45, "dimensions_of_bonding": 3, "is_polar": false, "nearest_neighbours_Å": {"Ti–Fe": 2.54, "Ti–Cr": 2.63}, "neighbours": {"Ti1": "8 Fe at 2.55 Å and 6 Ti (2 at 2.94 and 4 at 2.95 Å)", "Ti2": "8 Fe (4 at 2.54 and 4 at 2.56 Å) and 6 Ti (1 at 2.93, 1 at 2.94 and 4 at 2.95 Å)", "Ti3": "4 Fe at 2.56 Å, 4 Cr at 2.63 Å and 6 Ti (1 at 2.93, 4 at 2.95 and 1 at 3.21 Å)", "Cr": "8 Ti at 2.63 Å and 4 Cr at 2.95 Å", "Fe1": "8 Ti (4 at 2.55 and 4 at 2.56 Å) and 6 Fe (1 at 2.92, 1 at 2.93 and 4 at 2.95 Å)", "Fe2": "8 Ti (4 at 2.54 and 4 at 2.56 Å) and 5 Fe (1 at 2.93 and 4 at 2.95 Å)"}, "shortest_distances_of_other_pairs_Å": {"Cr–Fe": 3.09}, "lowest_mixture_of_other_formulas": [{"formula": "TiFe", "space_group": "Pm-3m", "share_of_atoms": 0.8, "formation_energy_eV_per_atom": -0.228, "structure_is_from": "the Materials Project"}, {"formula": "Cr", "share_of_atoms": 0.1}, {"formula": "Ti", "share_of_atoms": 0.1}], "energy_above_that_mixture_meV_per_atom": 27}, "structure": {"cell": {"a": 2.951, "c": 14.959}, "sites": [["Ti", "1a", 0, 0, 0], ["Ti", "2g", 0, 0, 0.1966], ["Ti", "2g", 0, 0, 0.3927], ["Cr", "1d", 0.5, 0.5, 0.5], ["Fe", "2h", 0.5, 0.5, 0.0977], ["Fe", "2h", 0.5, 0.5, 0.2933]], "relaxed_in": "r²SCAN", "before_relaxation": {"source": "a calculated one from the Alexandria database", "space_group": "P4/mmm", "cell": {"a": 2.961, "c": 14.952}, "sites": [["Ti", "1a", 0, 0, 0], ["Ti", "2g", 0, 0, 0.1983], ["Ti", "2g", 0, 0, 0.3961], ["Cr", "1d", 0.5, 0.5, 0.5], ["Fe", "2h", 0.5, 0.5, 0.0983], ["Fe", "2h", 0.5, 0.5, 0.2946]]}}, "notes_on_the_results": {"notes": ["The formation energy is relative to ω-Ti (lower in r²SCAN than its usual form), antiferromagnetic bcc Cr and ferromagnetic bcc Fe.", "The magnetic order is undecided, since the lowest states are too close to rank with confidence."]}, "run_times": {"relaxation_and_ground_state": ["The learned potential PET-OMat, first guess at the structure, which DFT may not use (10 atoms): 10 s on 4 vCPUs (AMD EPYC).", "r²SCAN single point, 12 runs (10 atoms): from 12 s (64 k-points, spin-polarised) to 82 s (676 k-points, spin-polarised) on 4 vCPUs (AMD EPYC), summing to 6.3 min.", "r²SCAN single point, 15 runs (spin-polarised): from 13 s (20 atoms, 144 k-points, light settings) to 3.6 min (40 atoms, 256 k-points) on 16 vCPUs (AMD EPYC), summing to 9.3 min.", "r²SCAN relaxation, 5 runs (spin-polarised): from 14 s (10 atoms, 324 k-points, 5 steps) to 4.7 min (40 atoms, 256 k-points, 5 steps) on 16 vCPUs (AMD EPYC), summing to 8.4 min.", "r²SCAN single point (10 atoms, 256 k-points, spin-polarised, light settings): 55 s on 4 vCPUs (AMD EPYC).", "r²SCAN single point with band energies (10 atoms, 676 k-points, bands at 169 k-points, spin-polarised): 26 s on 16 vCPUs (AMD EPYC).", "Together these used 5.3 vCPU-hours."]}}